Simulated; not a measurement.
{"formula": "PuPtGeH", "space_group": "P-6m2", "property": "band gap", "method": {"name": "HSE06, without phonons or spin–orbit coupling", "program": "dft", "known_error": "In our tests HSE06 closed several narrow gaps, of up to 0.3 eV, and an optical one of 0.75 eV. A zero can also be false where the real crystal has a lower symmetry."}, "notes": ["The run keeps the crystal's symmetry, so it could miss a gap that needs orbitals or charges to order.", "The remaining notes are on the crystal's structure and ground state.", "A partly filled 5f shell has several states in r²SCAN, and a calculation can end in one that is up to 0.1 eV per atom above the lowest, with another gap and another ranking of the magnetic orders. In our tests, r²SCAN's volumes for metals with moments on plutonium ran from 6% too small to 10% too large.", "The ground state's moments on plutonium are the spins alone, without the orbital moments that spin–orbit coupling brings. The real moments on plutonium, and their order, may be quite different, and in many such metals they vanish.", "DFT can miss strong correlation in the 5f bands of plutonium, so the real states at the Fermi level may be quite different.", "r²SCAN can give a metal moments that are too large, or that the real one lacks, and can choose the wrong order."], "caution": "The crystal's structure or ground state is in some doubt; see the notes after the results.", "structure": {"cell": {"a": 4.431, "c": 3.758}, "sites": [["Pu", "1a", 0, 0, 0], ["Pt", "1d", "1/3", "2/3", 0.5], ["Ge", "1f", "2/3", "1/3", 0.5], ["H", "1c", "1/3", "2/3", 0]], "relaxed_in": "r²SCAN", "starting_structure": "a calculated one from the Alexandria database"}, "values": {"band_gap_eV": 0.0}, "ground_state": {"method": "r²SCAN", "program": "dft", "energy_above_hull_meV_per_atom": 37, "band_gap_eV": 0.0, "band_gap_with_spin_orbit_eV": 0.0, "magnetic_order": "antiferromagnetic"}, "notes_on_the_results": {"notes": ["The remaining notes are on the crystal's structure and ground state.", "In its magnetic order, a distortion shifts atoms by up to 0.03 Å, which is averaged out in the structure that is given."]}, "run_times": {"this_property": ["HSE06 single point with band energies, 3 runs (8 atoms, 108 k-points, bands at 12 k-points, spin-polarised): 6.3 to 14 min each on 16 vCPUs (Intel Xeon), summing to 31 min.", "PBEsol+U single point, 3 runs (8 atoms, 24 k-points, spin-polarised): 8 to 62 s each on 4 vCPUs (Intel Xeon), summing to 83 s.", "PBEsol+U search for the lowest filling of the orbitals (8 atoms, 24 k-points, spin-polarised, light settings): 49 s on 4 vCPUs (Intel Xeon).", "HSE06 single point with band energies, with its SCF unconverged, 2 runs (8 atoms, 108 k-points, bands at 12 k-points, spin-polarised): 55 to 74 s each on 16 vCPUs (AMD EPYC).", "Together these used 9.0 vCPU-hours."]}}